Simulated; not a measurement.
{"formula": "RbKRu2S4", "space_group": "C2", "property": "relaxed structure and formation energy", "method": {"name": "r²SCAN+rVV10", "program": "dft", "known_error": "On compounds with a large volume per atom in our tests, it missed measured formation enthalpies by 0.06 eV per atom and volumes by 1.7% on average. Its competing phases and elements may have used any of our builds. Put on one zero, their energies agreed within 0.13 meV per atom in nine of ten, but about one magnetic run in fifty ended in another state."}, "notes": ["A learned potential took the relaxation's first steps, and DFT finished it. No distortion of lower symmetry was looked for, except any that an order of spins or orbitals brings, so the crystal may be unstable against one.", "The hull is built from a list of measured and predicted phases of these elements, in the same method. Most of those were relaxed by a learned potential and then loosely by DFT, which in a few left the potential's cell as it was.", "In our tests the cohesive energies of 22 transition metals missed by 0.4 eV per atom on average, and a compound carries its elements' errors in proportion.", "A label such as Ru1 counts that element's sites, in the structure's order.", "The formation energy is relative to bcc Rb, bcc K, hcp Ru and orthorhombic S₈.", "Our list of phases has no other structure of this formula, so none was compared.", "The calculation leaves out spin–orbit coupling, which is strong on Ru, and can change or remove the moments, and with them the order and any gap.", "r²SCAN+rVV10 can choose the wrong magnetic order, or give one to a crystal that really has none."], "caution": "Some of these results are doubtful; see the notes after them.", "structure": {"cell": {"a": 7.046, "b": 11.201, "c": 5.419, "beta": 112.95}, "sites": [["Rb", "2a", 0, 0, 0], ["K", "2b", 0, 0.2837, 0.5], ["Ru", "2a", 0, 0.6433, 0], ["Ru", "2b", 0, 0.6435, 0.5], ["S", "4c", 0.1973, 0.5304, 0.3513], ["S", "4c", 0.201, 0.7549, 0.8529]], "relaxed_in": "r²SCAN+rVV10", "before_relaxation": {"source": "a calculated one from the Open Quantum Materials Database", "space_group": "C2", "cell": {"a": 7.081, "b": 11.482, "c": 5.499, "beta": 112.98}, "sites": [["Rb", "2a", 0, 0, 0], ["K", "2b", 0, 0.2906, 0.5], ["Ru", "2a", 0, 0.6469, 0], ["Ru", "2b", 0, 0.6463, 0.5], ["S", "4c", 0.1964, 0.5363, 0.349], ["S", "4c", 0.1996, 0.7557, 0.8503]]}}, "values": {"formation_energy_eV_per_atom": -0.771, "energy_above_hull_meV_per_atom": 122, "cohesive_energy_eV_per_atom": 4.2, "band_gap_eV": 0.07, "gap_is_direct": false, "least_direct_gap_eV": 0.12, "density_g_per_cm3": 3.84, "volume_Å3_per_atom": 24.62, "magnetic_order": "ferrimagnetic", "kind_of_order_is_decided_in_this_method": true, "net_moment_μB_per_formula_unit": 0.0, "dimensions_of_bonding": 3, "is_polar": true, "nearest_neighbours_Å": {"Ru–S": 2.25, "K–S": 3.33, "Rb–S": 3.33}, "neighbours": {"Rb": "8 S at 3.33 to 3.45 Å", "K": "8 S (4 at 3.33, 2 at 3.37 and 2 at 3.45 Å)", "Ru1": "4 S (2 at 2.25 and 2 at 2.26 Å) and 2 Ru at 2.71 Å [RuS₄ tetrahedron, angles 106 to 113°]", "Ru2": "4 S (2 at 2.25 and 2 at 2.26 Å) and 2 Ru at 2.71 Å [RuS₄ tetrahedron, angles 106 to 113°]", "S1": "2 Ru at 2.25 and 2.26 Å (74° apart), 2 K at 3.33 and 3.45 Å and 2 Rb at 3.34 and 3.38 Å", "S2": "2 Ru at 2.25 and 2.26 Å (74° apart), 2 Rb at 3.33 and 3.45 Å and 2 K at 3.33 and 3.37 Å"}, "shortest_distances_of_other_pairs_Å": {"K–Ru": 3.85, "Rb–Ru": 3.86}, "lowest_mixture_of_other_formulas": [{"formula": "RuS2", "space_group": "Pa-3", "share_of_atoms": 0.562, "formation_energy_eV_per_atom": -0.74, "structure_is_from": "the Materials Project"}, {"formula": "RbKS", "space_group": "Pnma", "share_of_atoms": 0.375, "formation_energy_eV_per_atom": -1.27, "structure_is_from": "the Materials Project"}, {"formula": "Ru", "share_of_atoms": 0.062}], "energy_above_that_mixture_meV_per_atom": 122}, "notes_on_the_results": {"notes": ["Through its 4 S, each Ru shares edges with 2 Ru. That count leaves out Rb and K.", "Its opposed Ru moments are equal, as in an antiferromagnet, and it counts as ferrimagnetic only because no symmetry relates their sites.", "The band gap runs from the top of the valence bands at a point near k = (0.25, 0, −0.53) in the spin of the positive moments to the bottom of the conduction bands at a point near k = (0.1, 0.5, −0.28) in the other. The least direct gap within one spin lies at a point near k = (0.19, 0, −0.43). Here k is in the reciprocal axes of the conventional cell.", "Calculated moments can open a gap as narrow as this crystal's in one that is really a metal, as r²SCAN's do in TaSe₂, though a real gap may also be wider."]}, "run_times": {"relaxation_and_ground_state": ["The learned potential PET-MAD, first guess at the structure, which DFT may not use (8 atoms): 9 s on 4 vCPUs (AMD EPYC).", "r²SCAN+rVV10 single point (8 atoms, 48 k-points, spin-polarised): 6.5 min on 4 vCPUs (Intel Xeon).", "r²SCAN+rVV10 single point (32 atoms, 20 k-points, spin-polarised, light settings): 5.4 min on 16 vCPUs (Intel Xeon).", "r²SCAN+rVV10 relaxation, 5 runs: from 17 s (8 atoms, 96 k-points, 5 steps) to 98 s (16 atoms, 96 k-points, spin-polarised, 5 steps) on 16 vCPUs (Intel Xeon), summing to 3.5 min.", "r²SCAN+rVV10 single point, 14 runs: from 11 s (16 atoms, 40 k-points, spin-polarised, light settings) to 4.6 min (16 atoms, 240 k-points, spin-polarised) on 16 vCPUs (Intel Xeon), summing to 10 min.", "r²SCAN+rVV10 single point, 7 runs (8 atoms, light settings): from 10 s (60 k-points) to 27 s (72 k-points, spin-polarised) on 4 vCPUs (Intel Xeon), summing to 2.5 min.", "r²SCAN+rVV10 single point with band energies, 3 runs (8 atoms, 480 k-points, spin-polarised): from 30 s (bands at 10 k-points) to 66 s (bands at 339 k-points) on 16 vCPUs (Intel Xeon), summing to 2.5 min.", "Together these used 6.4 vCPU-hours."]}}